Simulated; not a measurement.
{"formula": "BaMn2O4", "space_group": "P2_1/m", "property": "orbital make-up of the electronic states", "method": {"name": "r²SCAN+U (U = 1.7 eV on Mn), with Löwdin's projections of the states", "program": "our DFT code", "known_error": "In our tests on eleven compounds of Cr to Ni, VASP's U, which acts on other orbitals than our DFT code's, gave the d states 1 to 9 points more of the valence edge, in one made the lowest empty state another band's, and moved the d states' centre up by up to 0.4 eV and the anion's p down by up to 0.6 in the five where those were compared, while another choice of orbitals often changes a share by 10 to 60% of itself."}, "notes": ["Our DFT code projects the states on free atoms' orbitals, made orthogonal by Löwdin's method, and our own script averages over energy, so counts and shares are approximate.", "A shell's centre is the mean energy of the middle 80% of its filled states, over all its element's atoms, and its marks are the means around their 10% and 90% points. Its count includes its share of the bonds, so a formally empty shell has one too.", "What a shell has below the lowest energy that is counted, as in the 2s bands of N, O and F, is left out, so its count can be short.", "Energies are from the valence-band top, and states are counted down to −12 eV, or −17 for Ba 5p. A shell may have gaps between its marks, so its centre is a mean and needn't be a level. Weight in a distant band can pull a mark far out, and the centre too.", "The U lowers the filled states of the shell that it acts on and raises the empty ones, so these figures depend on its size.", "The shares of the highest filled and the lowest empty state are means over any states that are degenerate with them. Those within 0.3 eV can differ, since a flatter band nearby can outweigh that state.", "The rest of the states lies in shells that aren't named, such as most elements' outer s, or in no orbital, as between the atoms. Most metals' empty p shells aren't projected on, so their neighbours' counts and shares take in part of that weight.", "The empty d shell of Ba is projected on for the shares, and not for the counts.", "The d shell of Ba is wide enough to take in part of the neighbours' states, so its weight in the filled states can be too high.", "These states are calculated without spin–orbit coupling, which would split Ba 5p.", "The remaining notes are on the crystal's structure and ground state.", "In our tests on oxides, the gap in r²SCAN with a U missed measured ones by 0.5 eV on average, and was about as often too wide as too narrow.", "r²SCAN+U can choose the wrong magnetic order, or give one to a crystal that really has none."], "caution": "The crystal's structure or ground state is in some doubt; see the notes after the results.", "structure": {"cell": {"a": 5.696, "b": 4.641, "c": 7.52, "beta": 100.88}, "sites": [["Ba", "2e", 0.2264, 0.25, 0.4091], ["Mn", "2e", 0.3484, 0.25, 0.8843], ["Mn", "2e", 0.8456, 0.25, 0.8951], ["O", "2e", 0.0442, 0.25, 0.7098], ["O", "2e", 0.1433, 0.25, 0.0625], ["O", "2e", 0.5601, 0.25, 0.7085], ["O", "2e", 0.6379, 0.25, 0.0652]], "relaxed_in": "r²SCAN+U (U = 1.7 eV on Mn)", "starting_structure": "a calculated one from the Open Quantum Materials Database"}, "values": {"filled_shells": {"Ba 5p": {"electrons_per_atom": 5.9, "centre_eV": -12.1, "lower_mark_eV": -12.4, "upper_mark_eV": -10.9}, "Mn 3d": {"electrons_per_atom": 4.9, "centre_eV": -3.74, "lower_mark_eV": -5.8, "upper_mark_eV": -1.3}, "O 2p": {"electrons_per_atom": 5.1, "centre_eV": -3.38, "lower_mark_eV": -5.5, "upper_mark_eV": -1.6}}, "shares_within_0.3_eV_of_the_valence_band_top_percent": {"O 2p": 62, "Mn 3d": 35, "the rest": 3}, "shares_within_0.3_eV_of_the_conduction_band_bottom_percent": {"Mn 3d": 53, "O 2p": 34, "Ba 5d": 5, "the rest": 8}, "shares_of_the_highest_filled_state_percent": {"O 2p": 66, "Mn 3d": 32, "the rest": 3}, "shares_of_the_lowest_empty_state_percent": {"Mn 3d": 54, "O 2p": 32, "Ba 5d": 7, "the rest": 7}}, "ground_state": {"method": "r²SCAN+U", "program": "our DFT code", "energy_above_hull_meV_per_atom": 11, "magnetic_order": "antiferromagnetic"}, "notes_on_the_results": {"notes": ["The highest energy at which Ba 5p holds most of the states is −11.70 eV, and the next band begins 5.15 eV above that.", "The remaining notes are on the crystal's structure and ground state.", "Only estimates put some other structures of this formula higher, so one may still be lower. They rest partly on a stored DFT result in our DFT code's r²SCAN+U+rVV10, shifted by a fit to the scale of our DFT code's r²SCAN+U, and partly on structures that a learned potential relaxed, and DFT didn't.", "The electrons with a U may settle in several states, and this is the lowest that a search found in this cell."]}, "run_times": {"this_property": ["Our DFT code, r²SCAN+U single point with density of states, 2 runs (28 atoms, 60 k-points, 480-point k-mesh for the density of states, spin-polarised): 2.2 to 3.5 min each on 16 vCPUs (AMD EPYC).", "Of these, the runs added for the analysis of the shells (methods run: r²SCAN+U) used 36 vCPU-minutes.", "Of these, the runs added for the analysis of the band edges (methods run: r²SCAN+U) used 55 vCPU-minutes.", "A calculation may also rest on runs that weren't added for it."]}}